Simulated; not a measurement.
{"formula": "Cs3RbK2I6", "space_group": "C2/m", "property": "Bader charges", "method": {"name": "r²SCAN+rVV10, with Bader's analysis of the density", "program": "our DFT code", "known_error": "In our tests on over 100 crystals, our DFT code's and VASP's mean charges of an element differed by 0.01 e in the median, and by about 0.3 e at most, in perchlorates, where our DFT code's match a calculation with all the electrons."}, "notes": ["A Bader charge is not an oxidation state: in a salt it's usually smaller, and in an alloy it also counts how the atoms share the space.", "Our own script averages the atoms' charges, and gives any maximum of the density on a bond between two like atoms of a non-metal or metalloid to those atoms.", "The values leave out spin–orbit coupling.", "The remaining notes are on the crystal's structure and ground state.", "The gap of a halide in r²SCAN+rVV10 is typically 25 to 35% too narrow, by our tests.", "With spin–orbit coupling a gap in r²SCAN+rVV10 is usually too narrow, so it needn't be nearer the real one than the gap without."], "values": {"mean_charges_e": {"Cs": 0.81, "Rb": 0.82, "K": 0.84, "I": -0.82}, "mean_basin_volumes_Å3": {"Cs": 41.9, "Rb": 30.5, "K": 23.9, "I": 64.0}}, "structure": {"cell": {"a": 22.839, "b": 5.198, "c": 10.501, "beta": 104.07}, "sites": [["Cs", "2a", 0, 0, 0], ["Cs", "4i", 0.3349, 0, 0.6672], ["Rb", "2c", 0, 0, 0.5], ["K", "4i", 0.3319, 0, 0.1645], ["I", "4i", 0.1644, 0, 0.6007], ["I", "4i", 0.1721, 0, 0.0693], ["I", "4i", 0.4924, 0, 0.256]], "relaxed_in": "r²SCAN+rVV10", "starting_structure": "a calculated one from the Alexandria database"}, "ground_state": {"method": "r²SCAN+rVV10", "program": "our DFT code", "energy_above_hull_meV_per_atom": 27, "magnetic_order": "none"}, "notes_on_the_results": {"notes": ["The basins leave out 3% of the cell, where the density is under 0.001 electrons per bohr³."]}, "run_times": {"this_property": ["Our DFT code, r²SCAN+rVV10 single point with Bader charges (12 atoms, 80 k-points): 26 s on 16 vCPUs (Intel Xeon)."]}}